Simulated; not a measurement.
{"step": "AlHCl* → AlH* + Cl*", "face": "Al₃Ta(110)", "about": "Part of a network of reactions for the thermal atomic layer deposition of Al3Ta on itself. The slab was cut from the crystal at rev-vdW-DF2's lattice (a = 3.846, c = 8.550 Å), and is 8.1 Å thick, with its lowest 57% of atoms held and Al outermost. In rev-vdW-DF2 it had the lowest surface energy of 23 endings of 9 low-index faces that aren't polar, each in its smallest cell, at chemical potentials midway between those of the film's equilibria with its two neighbouring solids. In rev-vdW-DF2's tests of this slab with Cl, CO and an adatom, a finer k-mesh than the energies' moved an energy of adsorption by up to 0.01 eV (0.7%), a wider cell (where the site was the same) by 0.01 eV (0.6%), and more held layers by 0.04 eV (2.3%), where the percentages are of those energies' mean size.", "method": "Plane-wave PAW DFT in our DFT code. rev-vdW-DF2 made the structures and vibrations, from starts that learned potentials proposed, and r²SCAN+rVV10, optB88-vdW and RPBE are single points on those structures. optB88-vdW is close kin to rev-vdW-DF2, so their agreement shows little, and RPBE has no dispersion, so it binds large fragments too weakly. A star marks what is adsorbed. Each fragment is alone in its cell on a clean face, where a film that grows is crowded and rough. Energies are electronic, with no zero-point energy unless they say so. The slab is Al66Ta18, with its lowest 48 atoms held, in a cell of 1.40 nm² by 25 Å, with a dipole correction. Its k-mesh is 2×2 shifted for structures and 3×3 for energies, which are extrapolated from a Gaussian smearing of 0.2 eV. Each energy had a search for lower electronic states. rev-vdW-DF2's also tested for a magnet, and the other methods have spin only where it found one. Wavenumbers are with the slab held still, so by the reduced mass the stretch of a bond to one of its atoms is too low, by up to about half where that atom is much the lighter. Reactants and products are each at their lowest found, and apart, from runs that aren't among those timed here. Atoms count as bonded within 1.22 times the sum of their covalent radii plus 0.1 Å, and hollows of different stacking aren't told apart.", "search": "The learned potential PET-MAD began 18 scans and 40 guesses with the bonds half made, and refined the lowest, which it also tried at 24 other places. Another learned potential climbed from 32 copies of the lowest tops. DFT tried 3 of the lowest paths, and a lower one may exist. Moves between sites and conformers are taken to be faster than the step. One calculator jumped between all these structures, which is the likely cause of any warning on its trajectory's energy.", "known_errors": ["Against 15 barriers of small molecules on Ru, Rh, Ir and NiAl, derived from measurements (three are those of functionals that match molecular beams, one of them RPBE), the mean absolute error was 0.41 eV (46% of the mean size) in rev-vdW-DF2, 0.50 (55%) in r²SCAN+rVV10, 0.35 (39%) in optB88-vdW and 0.16 (18%) in RPBE. On average rev-vdW-DF2 put the 7 from the gas 0.56 eV (77%) too low, the 5 splittings on the surface 0.29 eV (31%) too low and the 3 recombinations 0.28 eV (22%) too high. In rev-vdW-DF2, 29 differences between them of over 0.2 eV (0.87 on average) were 58% off, and 86% had the right sign. So rev-vdW-DF2 missed our pass mark (0.2 eV and 25%, with differences under 50% off and 85% right in sign). RPBE met it. Trends between faces are barely tested. No measured case had a halogen, a precursor or a large ligand, or was on Mo or a silicide.", "In all 26 whole reactions that were checked against tabulated enthalpies (of metal halides, carbonyls and RuO₄), all four methods put the way from the gaseous precursor to the film too far uphill, by a mean 1.6 to 1.9 eV a molecule (47% to 57% of the mean size). Their spread doesn't show this error, and how it's shared among the steps is unknown.", "A random 162 steps were searched again on PET-MAD alone, about three times as hard and from another seed. In rev-vdW-DF2 its top was over 0.1 eV lower (about 14% of a typical barrier) in 24, and that much higher in 11. Only 10 of the lower ones were converged saddles that lead to the products, and those were at most 0.5 eV lower.", "As a test of the program alone, VASP made r²SCAN+rVV10 single points on the same structures for 1099 steps of smaller fragments without spin. Its barriers differed from our DFT code's by a mean 0.004 eV (0.6% of their mean size), and by at most 0.03."], "outcome": "In DFT a rough band between a minimum of the reactants and one of the products showed no saddle above both, so the top is the highest minimum on it.", "top_above_the_reactants_eV": {"rev-vdW-DF2": 0.42, "r²SCAN+rVV10": 0.53, "optB88-vdW": 0.42, "RPBE": 0.5, "range": "0.11 eV, 24% of their mean size (0.11 eV without RPBE)"}, "reaction_energy_eV": {"rev-vdW-DF2": 0.46, "r²SCAN+rVV10": 0.67, "optB88-vdW": 0.46, "RPBE": 0.5, "range": "0.21 eV, 40% of their mean size (0.21 eV without RPBE)", "signs": "agree"}, "rates": {"about": "By transition-state theory, at kT/h over the highest in free energy of the top and the two sides, with no tunnelling, diffusion or count of equivalent paths. Where two fragments meet, a constant is per site, and is to be multiplied by both coverages. The adsorbate's atoms vibrate harmonically on a rigid slab, with imaginary modes and those under 50 cm⁻¹ raised to that, which understates the entropy of what is loosely bound.", "°C": [200, 300, 400], "forward": {"rev-vdW-DF2_zero_point_change_to_the_top_eV": -0.03, "rev-vdW-DF2_prefactor_over_the_top_at_300_°C_per_s": "3.7e+13", "log10_rate_constant_per_s": {"rev-vdW-DF2": [8.5, 9.4, 10.0], "r²SCAN+rVV10": [6.2, 7.5, 8.4], "optB88-vdW": [8.5, 9.4, 10.0], "RPBE": [8.0, 9.0, 9.7], "range": [2.3, 1.9, 1.6], "range_without_RPBE": [2.3, 1.9, 1.6]}}, "backward": "In every method its free energy only falls, so it's at the theory's ceiling of kT/h, about 1e13 per s."}, "in_rev-vdW-DF2": {"apart": {"AlHCl*": "Al to 3 Al and 1 Ta; H to 1 Al", "AlH*": "Al to 5 Al; H to 1 Al", "Cl*": "Cl to 2 Al"}, "along_the_path": {"before": {"eV_against_the_top_on_the_structures_mesh": -0.38, "parting_Al1–Cl2_Å": 2.33, "bonded": "Al to 4 Al and 1 Ta; Cl to 1 Al"}, "top": {"eV_against_the_top_on_the_structures_mesh": 0.0, "parting_Al1–Cl2_Å": 3.24, "bonded": "Al to 4 Al and 1 Ta; Cl to 2 Al"}, "after": {"eV_against_the_top_on_the_structures_mesh": 0.0, "parting_Al1–Cl2_Å": 3.24, "bonded": "Al to 4 Al and 1 Ta; Cl to 2 Al"}}, "at_the_top": {"bonds_to_the_slab_Å": {"Al1–Ta(s)": [2.62], "Al1–Al(s)": [2.71, 2.84, 3.0, 3.14], "Cl2–Al(s)": [2.4, 2.52]}, "own_bonds_Å": {"Al1–H3": 1.59}, "bader_charge_e": -0.67, "bader_charges_e": {"Al1": 0.88, "Cl2": -0.86, "H3": -0.68}, "work_function_eV": {"clean": 4.01, "with_it": 4.34}, "d_band_centre_of_the_bonded_atoms_when_clean_eV": 0.47, "largest_move_of_a_slab_atom_Å": 0.16, "wavenumbers_cm-1": "35 73 86 139 210 277 359 417 1864", "structure_Å": "Al1 0.00 0.00 1.34; Cl2 2.45 -1.99 2.07; H3 -0.23 -0.15 2.91; Ta(s) -0.14 -0.24 -1.27; Al(s) -1.51 2.01 0.02; Al(s) 1.24 -2.41 0.05; Al(s) 1.26 2.05 0.10; Al(s) -1.53 -2.38 -0.02; Al(s) 3.95 -2.34 0.07"}}, "notes": ["Another path has a saddle in rev-vdW-DF2, at +0.16 eV from this top.", "In rev-vdW-DF2, r²SCAN+rVV10, optB88-vdW the top lies below the reactants or the products, so the barrier is only the rise to the higher of those."], "run_times": ["a search for a fragment's poses with the learned potential PET-MAD (87 atoms): 188 s on 16 vCPUs (AMD EPYC).", "a search for a step's saddles with the learned potential PET-MAD (87 atoms): 1,309 s on 16 vCPUs (Intel Xeon).", "rev-vdW-DF2 search for a saddle and its ends in our DFT code, with the learned potential PET-MAD choosing the steps (87 atoms): 1,560 s on 16 vCPUs (Intel Xeon).", "rev-vdW-DF2 relaxation of a slab in our DFT code (84 atoms): 35 s on 16 vCPUs (AMD EPYC).", "rev-vdW-DF2 single point on a slab in our DFT code, with a search for lower electronic states, 3 runs (84 to 87 atoms): 18 to 382 s each on 16 vCPUs (AMD EPYC, Intel Xeon).", "r²SCAN+rVV10 single point on a slab in our DFT code, with a search for lower electronic states, 2 runs (84 to 87 atoms): 126 to 309 s each on 16 vCPUs (AMD EPYC, Intel Xeon).", "optB88-vdW single point on a slab in our DFT code, with a search for lower electronic states, 2 runs (84 to 87 atoms): 29 to 60 s each on 16 vCPUs (AMD EPYC).", "RPBE single point on a slab in our DFT code, with a search for lower electronic states, 2 runs (84 to 87 atoms): 28 to 34 s each on 16 vCPUs (AMD EPYC).", "searches for saddles and their ends with a learned potential, and not DFT (87 atoms): 21 s on one shared H100.", "rev-vdW-DF2 force constants of an adsorbate by finite differences in our DFT code (87 atoms): 607 s on 16 vCPUs (Intel Xeon)."]}